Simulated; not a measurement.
{"formula": "Co2MnGe", "space_group": "Fm-3m", "property": "relaxed structure and ground state", "method": {"name": "PBE+D3", "program": "dft", "in_general": "The crystal is relaxed with density functional theory in a plane-wave PAW code, using PBE+D3, with spin. That is PBE, a GGA functional, with the D3(BJ) correction for dispersion forces. DFT starts from a learned potential's guess (PET-MAD or PET-OMat) where that lies near the starting structure, and from the starting structure too where the guess goes far. A few collinear magnetic orders are tried wherever a moment survives, and the relaxation keeps the starting symmetry unless such an order lowers it. All this is at 0 K, for perfectly ordered crystals, without zero-point energy, spin–orbit coupling or a Hubbard U."}, "structure": {"cell": {"a": 5.676}, "sites": [["Co", "8c", 0.25, 0.25, 0.25], ["Mn", "4a", 0, 0, 0], ["Ge", "4b", 0.5, 0.5, 0.5]], "relaxed_in": "PBE+D3", "starting_structure": "a calculated one from the Materials Project", "before_relaxation": {"space_group": "Fm-3m", "cell": {"a": 5.686}, "sites": [["Co", "8c", 0.25, 0.25, 0.25], ["Mn", "4a", 0, 0, 0], ["Ge", "4b", 0.5, 0.5, 0.5]]}}, "values": {"volume_Å3_per_atom": 11.43, "density_g_per_cm3": 8.91, "formation_energy_eV_per_atom": -0.294, "band_gap_eV": 0.0, "magnetic_order": "ferromagnetic", "net_spin_moment_μB_per_formula_unit": 5.0, "largest_atomic_spin_moment_μB": 2.93}, "notes_on_the_results": {"notes": ["Relaxed Co₂MnGe: space group Fm-3m, 4 atoms in the primitive cell, 11.43 Å³ per atom, 8.91 g/cm³", "Neighbours: Co has 4 Mn at 2.46 Å, 4 Ge at 2.46 Å and 6 Co at 2.84 Å. Mn has 8 Co at 2.46 Å and 6 Ge at 2.84 Å. Ge has 8 Co at 2.46 Å and 6 Mn at 2.84 Å.", "Formation energy: −0.294 eV per atom, from ferromagnetic hcp Co (space group P6_3/mmc), antiferromagnetic γ-Mn (space group I4/mmm, not its usual form) and Ge (space group Fd-3m).", "Magnetism: ferromagnetic, with a net moment of 5.00 μB per formula unit (μ₀M = 1.274 T). The moments within atomic spheres, whose radii are about 0.4 of each atom's shortest bond and so grow with it, are Co 1.04, Mn 2.93 μB.", "This is the lowest state found from nine collinear starts. On the structure relaxed from parallel spins, rougher runs with fewer k-points give the states these energies in meV per Co or Mn atom, by the share of pairs that are opposed: parallel, 0; 1/4 of Co–Mn at 2.46 Å, 1/3 of Co–Co at 2.84 Å and half of Mn–Mn at 4.01 Å, +111; 1/4 of Co–Mn at 2.46 Å, half of Co–Co at 2.84 Å and half of Mn–Mn at 4.01 Å (0.7 μB on Co), +136. With each relaxed and with the full k-points, the best other state of this shape lies 136 meV per Co or Mn atom higher. One opposed order ends in a cell of another shape, which differs from this one by a strain of up to 15%, and lies 90 meV per Co or Mn atom above this state. That isn't a coupling of the spins, and isn't counted as one. An order that turns over less often, as with two layers up and two down, or unevenly, as with one spin in four, lies closer to parallel spins, at +111 meV per Co or Mn atom in the rougher runs, but isn't counted as the best other state. The list leaves out further states, from +138 up.", "Band gap (PBE+D3): none, so it is a metal. The density of states at the Fermi level, averaged over about 0.1 eV, is 0.31 per eV per atom. Its spin polarisation is 100%, in favour of the majority spin. It is a half-metal: the minority spin has a gap of 0.61 eV, with the Fermi level 0.13 eV above the gap's lower edge."]}, "run_times": {"this_calculation": ["PBE+D3 single point, 9 runs: from 3 s (4 atoms, 9×9×9 k-mesh, spin-polarised, light settings) to 45 s (8 atoms, 968 k-points, spin-polarised) on 4 vCPUs, summing to 2.6 min.", "PBE+D3 relaxation, 5 runs (spin-polarised): from 7 s (8 atoms, 392 k-points, 2 steps) to 54 s (8 atoms, 392 k-points, 4 steps) on 4 vCPUs, summing to 1.9 min.", "PBE+D3 relaxation, 3 runs (8 atoms, spin-polarised): from 5 s (500 k-points, 6 steps) to 11 s (392 k-points, 8 steps) on 16 vCPUs (AMD EPYC), summing to 25 s.", "PBE+D3 single point, 3 runs (spin-polarised, light settings): from 10 s (8 atoms, 432 k-points) to 21 s (4 atoms, 9×9×9 k-mesh) on 4 vCPUs, summing to 42 s.", "PBE+D3 single point (16 atoms, 216 k-points, spin-polarised, light settings): 21 s on 16 vCPUs (Intel Xeon).", "PBE+D3 single point with band energies, 2 runs (4 atoms, 17×17×17 k-mesh, spin-polarised): 19 s (bands at 5 k-points) and 25 s (bands at 145 k-points) on 4 vCPUs (Intel Xeon).", "s-dftd3, D3 dispersion energies at several volumes (4 atoms): 2 s on 4 vCPUs (AMD EPYC).", "Together these used 36 vCPU-minutes."]}}